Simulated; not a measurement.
{"formula": "SrCaMg2Si2", "space_group": "P-3m1", "property": "orbital make-up of the electronic states", "method": {"name": "r²SCAN, with Löwdin's projections of the states", "program": "our DFT code", "known_error": "In our tests on 61 crystals, our DFT code and VASP agreed within 0.05 eV on a centre and 1 point on a share nine times in ten, but another choice of orbitals often changes a share by 10 to 60% of itself, and typically moves a centre by 0.1 eV, or by 0.3 for an early metal's d and 0.7 for a metal's p."}, "notes": ["Our DFT code projects the states on free atoms' orbitals, made orthogonal by Löwdin's method, and our own script averages over energy, so counts and shares are approximate.", "A shell's centre is the mean energy of the middle 80% of its filled states, over all its element's atoms, and its marks are the means around their 10% and 90% points. Its count includes its share of the bonds, so a formally empty shell has one too.", "Energies are from the Fermi level, and states are counted down to −17 eV. A shell may have gaps between its marks, so its centre is a mean and needn't be a level. Weight in a distant band can pull a mark far out, and the centre too.", "Densities of states are of both spins, and are converged to about 5%, except beside narrow peaks and in dips. Those at the Fermi level are averaged over about 0.1 eV, so beside a steep edge they take in its tail.", "The rest of the states lies in shells that aren't named, such as most elements' outer s, or in no orbital, as between the atoms. Most metals' empty p shells aren't projected on, so their neighbours' counts and shares take in part of that weight.", "The empty d shells of Sr and Ca are projected on for the shares, and not for the counts.", "The d shells of Sr and Ca are wide enough to take in part of the neighbours' states, so their weight at the Fermi level can be too high."], "values": {"filled_shells": {"Si 3p": {"electrons_per_atom": 4.4, "centre_eV": -2.07, "lower_mark_eV": -3.8, "upper_mark_eV": -0.9}}, "states_at_the_fermi_level_per_eV_per_atom": 0.09, "mean_states_per_eV_per_atom_in_ranges_from_the_fermi_level": {"−1.5 to 0 eV": 0.35, "−0.3 to 0 eV": 0.065, "0 to 0.3 eV": 0.11, "0 to 1.5 eV": 0.36}, "shares_at_the_fermi_level_percent": {"Si 3p": 32, "Sr 4d": 31, "Ca 3d": 15, "the rest": 22}, "states_at_the_fermi_level_per_eV_per_atom_of_its_element": {"Sr 4d": 0.16, "Ca 3d": 0.082, "Si 3p": 0.087}}, "structure": {"cell": {"a": 4.642, "c": 7.87}, "sites": [["Sr", "1a", 0, 0, 0], ["Ca", "1b", 0, 0, 0.5], ["Mg", "2d", "1/3", "2/3", 0.301], ["Si", "2d", "1/3", "2/3", 0.7259]], "relaxed_in": "r²SCAN", "starting_structure": "a calculated one from the Alexandria database"}, "ground_state": {"method": "r²SCAN", "program": "our DFT code", "energy_above_hull_meV_per_atom": 73, "magnetic_order": "none"}, "notes_on_the_results": {"notes": ["Within 1.5 eV of the Fermi level the density of states, per eV and atom and averaged over about 0.1 eV, is highest (0.81) at the lower end of that range. Within 1.5 eV of the Fermi level it is lowest (0.061) at −0.20 eV."]}, "run_times": {"this_property": ["Our DFT code, r²SCAN single point with density of states, 2 runs (6 atoms, 405 k-points, 2,304-point k-mesh for the density of states): 8 to 9 s each on 16 vCPUs (AMD EPYC).", "Of these, the runs added for the analysis of the shells (methods run: r²SCAN) used 2.4 vCPU-minutes.", "Of these, the runs added for the analysis of the Fermi level (methods run: r²SCAN) used 2.1 vCPU-minutes.", "A calculation may also rest on runs that weren't added for it."]}}